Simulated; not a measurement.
{"formula": "Sr2Pd2Al", "space_group": "C2/c", "property": "Bader charges", "method": {"name": "r²SCAN, with Bader's analysis of the density", "program": "our DFT code", "known_error": "In our tests on over 100 crystals, our DFT code's and VASP's mean charges of an element differed by 0.01 e in the median, and by about 0.3 e at most, in perchlorates, where our DFT code's match a calculation with all the electrons."}, "notes": ["A Bader charge is not an oxidation state: in a salt it's usually smaller, and in an alloy it also counts how the atoms share the space.", "Our own script averages the atoms' charges, and gives any maximum of the density on a bond between two like atoms of a non-metal or metalloid to those atoms.", "Electrons between the atoms, as in an electride, count as an atom's unless the density has a maximum there."], "structure": {"cell": {"a": 10.296, "b": 6.078, "c": 7.981, "beta": 102.22}, "sites": [["Sr", "8f", 0.1504, 0.1276, 0.1481], ["Pd", "8f", 0.1233, 0.372, 0.5044], ["Al", "4e", 0, 0.6072, 0.25]], "relaxed_in": "r²SCAN", "starting_structure": "a calculated one from the Open Quantum Materials Database"}, "values": {"mean_charges_e": {"Sr": 1.3, "Pd": -1.66, "Al": 0.73}, "mean_basin_volumes_Å3": {"Sr": 20.4, "Pd": 31.1, "Al": 19.2}}, "ground_state": {"method": "r²SCAN", "program": "our DFT code", "energy_above_hull_meV_per_atom": 0, "magnetic_order": "none"}, "run_times": {"this_property": ["Our DFT code, r²SCAN single point with Bader charges (10 atoms, 405 k-points): 15 s on 16 vCPUs (AMD EPYC)."]}}